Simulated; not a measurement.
{"formula": "Rb2MnSiS4", "space_group": "Fddd", "property": "electric field gradients and quadrupole couplings", "method": {"name": "r²SCAN+rVV10", "program": "dft", "known_error": "In our tests on 74 crystals, none a known magnet or with a U, 83 quadrupole couplings lay typically 10% from the measured ones, but small ones can be far off, and in four salts with nearly degenerate d orbitals Fe's Mössbauer splittings were mostly 1.6 to 3 times too large."}, "notes": ["The gradients are for atoms at rest. Vzz is the tensor's principal value of largest size. A coupling is the size of eQVzz/h, for the isotope's tabulated quadrupole moment Q (Stone, IAEA, INDC(NDS)-0833, 2021).", "The gradients are those of the magnetic state, whose order, uneven filling of the orbitals or slight distortion can give a site a gradient or an asymmetry that the structure's symmetry forbids. Where it makes a site's atoms differ, the largest is given. An NQR line leaves out the hyperfine field of that order, which would split it.", "The remaining notes are on the crystal's structure and ground state.", "Without a U, the gap in r²SCAN+rVV10 of a compound with moments on an open d shell can be several times too narrow.", "r²SCAN+rVV10 can choose the wrong magnetic order, or give one to a crystal that really has none."], "caution": "Some of these results are doubtful; see the notes after them.", "values": {"sites": {"Rb": {"Vzz_1e21_V_per_m2": 2.58, "asymmetry": 0.99, "isotope": "87Rb", "quadrupole_coupling_size_MHz": 8.34, "highest_NQR_line_MHz": 4.8}, "Mn": {"Vzz_1e21_V_per_m2": -3.06, "asymmetry": 0.04, "Vzz_axis": "along a", "isotope": "55Mn", "quadrupole_coupling_size_MHz": 24.4, "highest_NQR_line_MHz": 7.33}, "Si": {"Vzz_1e21_V_per_m2": -0.175, "asymmetry": 0.17}, "S": {"Vzz_1e21_V_per_m2": 9.52, "asymmetry": 0.53, "isotope": "33S", "quadrupole_coupling_size_MHz": 16.0, "highest_NQR_line_MHz": 8.35}}}, "structure": {"origin_choice": 2, "cell": {"a": 5.865, "b": 13.186, "c": 22.777}, "sites": [["Rb", "16g", 0.125, 0.125, 0.4447], ["Mn", "8a", 0.125, 0.125, 0.125], ["Si", "8b", 0.125, 0.125, 0.625], ["S", "32h", 0.0901, 0.2821, 0.9284]], "relaxed_in": "r²SCAN+rVV10", "starting_structure": "a calculated one, made by putting other elements into a structure from the Materials Project or the Crystallography Open Database and relaxing it with the learned potential PET-OMat"}, "ground_state": {"method": "r²SCAN+rVV10", "program": "dft", "energy_above_hull_meV_per_atom": 1, "magnetic_order": "antiferromagnetic"}, "notes_on_the_results": {"notes": ["By Löwdin's projections, Mn's d orbitals hold 5.40 electrons, and dxy + dx²−y² − (dxz + dyz)/2 − dz² is −0.05, with z along the axis of Vzz. These counts move charge from anions to cations, so they compare only between sites with like neighbours, and to about 0.03 electron. A positive imbalance makes Vzz more positive, but uneven p orbitals, which aren't counted, often outweigh it.", "Where the asymmetry is near 1, Vzz's sign and axis say little."]}, "run_times": {"this_property": ["r²SCAN+rVV10 single point with electric field gradients (32 atoms, 60 k-points, spin-polarised): 89 s on 16 vCPUs (Intel Xeon).", "r²SCAN+rVV10 single point (32 atoms, 60 k-points, spin-polarised): 61 s on 16 vCPUs (Intel Xeon).", "Together these used 40 vCPU-minutes."]}}